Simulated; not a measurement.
{"formula": "SnGeTe2", "space_group": "R3m", "property": "surface energy and band edges", "of": {"face": "(0 1 -1 11)", "terminations": ["Te, with Ge at 0.58 Å and Te at 1.81 Å beneath it as cut", "Sn, with Te at 0.82 Å beneath it as cut"]}, "method": {"name": "r²SCAN+rVV10 on a slab", "program": "dft"}, "notes": ["The cut isn't flat, but goes round some atoms.", "The cut breaks 3.1 Ge–Te (2.81 to 3.26 Å) and 1.5 Sn–Te (2.96 Å) bonds per nm², for the two new faces together.", "The slab's two sides differ, so its energy and stress are their means, and any pair of numbers is in the order of the terminations.", "The slab is bare and stoichiometric. A learned potential (PET-OMat) chose its cut.", "The values leave out spin–orbit coupling.", "The remaining notes are on the crystal's structure and ground state.", "With spin–orbit coupling a gap in r²SCAN+rVV10 is usually too narrow, so it needn't be nearer the real one than the gap without."], "caution": "Some of these results are doubtful; see the notes after them.", "structure": {"cell": {"a": 4.184, "c": 24.708}, "sites": [["Sn", "3a", 0, 0, 0], ["Ge", "3a", 0, 0, 0.1752], ["Te", "3a", 0, 0, 0.5974], ["Te", "3a", 0, 0, 0.7841]], "relaxed_in": "r²SCAN+rVV10", "starting_structure": "a calculated one from the Alexandria database", "slab": {"atoms": 40, "thickness_A": 19.1, "surface_cell": {"a": 4.18, "b": 15.77, "gamma": 82.4}}}, "values": {"mean_surface_energy_J_per_m2": null, "ionisation_energy_eV": null, "electron_affinity_eV": null}, "ground_state": {"method": "r²SCAN+rVV10", "program": "dft", "energy_above_hull_meV_per_atom": 63, "magnetic_order": "none"}, "notes_on_the_results": {"notes": ["As cut, the slab seems to have an electric field inside, from a polar cut or from charge that passes between its sides, and it wasn't relaxed. Another termination of this face needn't have one. Such a field tilts a slab's levels, and makes its energy depend on its thickness. So its figures are unreliable, and none is given as a value.", "The remaining notes are on the crystal's structure and ground state.", "Another structure of this formula, one from Alexandria in space group R-3m, lies 27 meV per atom below the crystal.", "In r²SCAN+rVV10, a gap as narrow as this crystal's is often half the real one, or less."], "on_the_method": {"known_error": "None applies, since it gives no value."}}, "run_times": {"this_property": ["The learned potential PET-OMat, first guess at the structure, which DFT may not use (4 atoms): 12 s on 4 vCPUs (AMD EPYC).", "The learned potential PET-OMat, screening and relaxations of candidate slabs, 6 runs (at most 128 atoms): from 32 s (1 face) to 2.8 min (12 faces) on 16 vCPUs, summing to 7.1 min.", "r²SCAN+rVV10 single point, 16 runs: from 13 s (4 atoms, 245 k-points) to 2.0 min (4 atoms, 1,729 k-points) on 4 vCPUs (AMD EPYC), summing to 11 min.", "r²SCAN+rVV10 single point, 33 runs: from 14 s (12 atoms, 169 k-points, cell with vacuum) to 4.5 min (56 atoms, 42 k-points, cell with vacuum) on 16 vCPUs, summing to 50 min.", "r²SCAN+rVV10 relaxation in a fixed cell, 3 runs (cell with vacuum): from 51 s (28 atoms, 18 k-points, 6 steps) to 78 s (28 atoms, 36 k-points, 6 steps) on 16 vCPUs (AMD EPYC), summing to 3.1 min.", "r²SCAN+rVV10 single point with band energies (28 atoms, 78 k-points, bands at 21 k-points, cell with vacuum): 1.7 min on 16 vCPUs (AMD EPYC).", "r²SCAN+rVV10 single point with band energies (4 atoms, 196 k-points, bands at 1 k-point): 8 s on 4 vCPUs (AMD EPYC).", "HSE06 single point with band energies (4 atoms, 196 k-points, bands at 7 k-points): 33 s on 16 vCPUs (AMD EPYC).", "HSE06 single point (20 atoms, 15 k-points, cell with vacuum): 12 min on 16 vCPUs (AMD EPYC).", "Together these used 21 vCPU-hours.", "These runs were for 13 cuts of its faces together."]}}